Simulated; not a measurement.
{"formula": "C7H13NO8", "space_group": "P2_1", "property": "relaxed structure and formation energy", "method": {"name": "r²SCAN+rVV10", "program": "dft", "known_error": "On molecular and organic crystals with hydrogen in our tests, none with a Hubbard U, it put 14 formation energies 0.1 eV per atom below their measured enthalpies, and made volumes 5% too small, on average. Its competing phases and elements may have used any of our builds. Put on one zero, their energies agreed within 0.13 meV per atom in nine of ten, but about one magnetic run in fifty ended in another state."}, "notes": ["The hull is built from a list of measured and predicted phases of these elements, in the same method. Most of those were relaxed by a learned potential and then loosely by DFT, which in a few left the potential's cell as it was.", "The formation energy leaves out zero-point energy, which matters with so much hydrogen, and in our tests those of compounds rich in N–H bonds lay 0.06 to 0.19 eV per atom below their measured enthalpies.", "An organic compound can lie far above the hull and still keep, since its bonds change only over high barriers.", "The groups are judged by their atoms' distances, and leave out bonds to metals.", "A label such as C1 counts that element's sites, in the structure's order.", "The formation energy is relative to graphite, H₂ molecules, O₂ molecules and N₂ molecules.", "Our list of phases has no other structure of this formula, so none was compared.", "The gap in r²SCAN+rVV10 is typically 20 to 30% too narrow, by our tests."], "structure": {"cell": {"a": 4.975, "b": 13.384, "c": 7.439, "beta": 99.38}, "sites": [["C", "2a", 0.0346, 0, 0.0768], ["C", "2a", 0.0803, 0.0776, 0.9355], ["C", "2a", 0.1192, 0.0296, 0.7565], ["C", "2a", 0.2757, 0.3154, 0.7104], ["C", "2a", 0.3327, 0.2265, 0.4317], ["C", "2a", 0.3457, 0.3308, 0.5208], ["C", "2a", 0.4329, 0.234, 0.2509], ["H", "2a", 0.0247, 0.0359, 0.2075], ["H", "2a", 0.0938, 0.7142, 0.1578], ["H", "2a", 0.1568, 0.4608, 0.9681], ["H", "2a", 0.1179, 0.2034, 0.4059], ["H", "2a", 0.1996, 0.9457, 0.0962], ["H", "2a", 0.2277, 0.6653, -0.0181], ["H", "2a", 0.1879, 0.3775, 0.4439], ["H", "2a", 0.2627, 0.1213, 0.9844], ["H", "2a", 0.2492, 0.8446, 0.4062], ["H", "2a", 0.3062, 0.6186, 0.1943], ["H", "2a", 0.3656, 0.9448, 0.6543], ["H", "2a", 0.3694, 0.3019, 0.0104], ["H", "2a", 0.3737, 0.6288, 0.5156], ["O", "2a", 0.0475, 0.5357, 0.3822], ["O", "2a", 0.0295, 0.2976, 0.7171], ["O", "2a", 0.2881, 0.2929, 0.1353], ["O", "2a", 0.3497, 0.9798, 0.7729], ["O", "2a", 0.3666, 0.6858, 0.7762], ["O", "2a", 0.4038, 0.8796, 0.4814], ["O", "2a", 0.4647, 0.3162, 0.8455], ["O", "2a", 0.5117, 0.6576, 0.4528], ["N", "2a", 0.1528, 0.6479, 0.1]], "relaxed_in": "r²SCAN+rVV10", "before_relaxation": {"source": "a measured one from the Crystallography Open Database", "space_group": "P2_1", "cell": {"a": 5.145, "b": 13.721, "c": 7.475, "beta": 98.09}, "sites": [["C", "2a", 0.0273, 0, 0.0719], ["C", "2a", 0.0685, 0.0736, 0.9296], ["C", "2a", 0.1051, 0.0246, 0.7505], ["C", "2a", 0.2883, 0.3095, 0.7077], ["C", "2a", 0.3507, 0.2237, 0.428], ["C", "2a", 0.3613, 0.3239, 0.5187], ["C", "2a", 0.4445, 0.2309, 0.2441], ["H", "2a", 0.0056, 0.0332, 0.1819], ["H", "2a", 0.1216, 0.6857, 0.1883], ["H", "2a", 0.127, 0.4623, 0.9683], ["H", "2a", 0.1685, 0.2008, 0.4107], ["H", "2a", 0.177, 0.9577, 0.093], ["H", "2a", 0.1782, 0.6722, 0.0048], ["H", "2a", 0.2265, 0.3651, 0.4504], ["H", "2a", 0.2271, 0.1111, 0.9723], ["H", "2a", 0.2856, 0.8475, 0.4008], ["H", "2a", 0.2998, 0.609, 0.1488], ["H", "2a", 0.348, 0.9512, 0.6717], ["H", "2a", 0.3781, 0.2928, 0.0405], ["H", "2a", 0.3797, 0.6346, 0.514], ["O", "2a", 0.0462, 0.5302, 0.3841], ["O", "2a", 0.0527, 0.2917, 0.7166], ["O", "2a", 0.3109, 0.2892, 0.1334], ["O", "2a", 0.3312, 0.9779, 0.7675], ["O", "2a", 0.367, 0.6807, 0.7868], ["O", "2a", 0.3922, 0.8701, 0.4821], ["O", "2a", 0.4685, 0.3126, 0.8396], ["O", "2a", 0.4941, 0.6569, 0.4597], ["N", "2a", 0.155, 0.6419, 0.1067]]}}, "values": {"formation_energy_eV_per_atom": -0.71, "energy_above_hull_meV_per_atom": 135, "cohesive_energy_eV_per_atom": 4.57, "band_gap_eV": 4.85, "gap_is_direct": false, "least_direct_gap_eV": 4.99, "density_g_per_cm3": 1.63, "volume_Å3_per_atom": 8.43, "magnetic_order": "none", "covalent_groups_of_non_metals_per_formula_unit": {"C3H8NO2": 1, "C4H5O6": 1}, "dimensions_of_bonding": 1, "is_polar": true, "nearest_neighbours_Å": {"H–O": 0.97, "H–N": 1.03, "C–H": 1.09, "C–O": 1.22}, "neighbours": {"C1": "3 H at 1.09 Å and 1 C at 1.52 Å", "C2": "1 H at 1.09 Å, 1 N at 1.48 Å and 2 C at 1.52 Å", "C3, C4 and C7": "2 O at 1.22 to 1.32 Å (125 to 126° apart) and 1 C at 1.51 to 1.52 Å", "C5 and C6": "1 H at 1.09 to 1.10 Å, 1 O at 1.40 to 1.41 Å and 2 C at 1.51 to 1.54 Å", "H1, H3, H4, H5, H7 and H8": "1 C at 1.09 to 1.10 Å", "H2": "1 N at 1.05 Å, facing 1 O at 1.63 Å (N–H···O 165°)", "H6": "1 N at 1.04 Å, facing 1 O at 1.80 Å (N–H···O 176°)", "H9 and H11": "1 O at 0.99 to 1.01 Å, facing 1 O at 1.59 to 1.66 Å (O–H···O 174°)", "H10": "1 N at 1.03 Å, facing 1 O at 2.09 Å (N–H···O 137°)", "H12": "2 O at 1.08 and 1.40 Å (177° apart)", "H13": "1 O at 0.97 Å, facing 1 O at 2.09 Å (O–H···O 115°)", "O1, O2 and O5": "1 C at 1.22 to 1.26 Å", "O3, O4, O6 and O8": "1 H at 0.97 to 1.08 Å and 1 C at 1.30 to 1.41 Å", "O7": "1 C at 1.26 Å and 1 H at 1.40 Å", "N": "3 H (1 at 1.03, 1 at 1.04 and 1 at 1.05 Å) and 1 C at 1.48 Å"}, "lowest_mixture_of_other_formulas": [{"formula": "H2O", "space_group": "R-3", "share_of_atoms": 0.414, "formation_energy_eV_per_atom": -1.067, "structure_is_from": "the Materials Project"}, {"formula": "NH4HCO3", "space_group": "Pccn", "share_of_atoms": 0.345, "formation_energy_eV_per_atom": -0.965, "structure_is_from": "the Materials Project"}, {"formula": "C", "share_of_atoms": 0.19}, {"formula": "CO2", "space_group": "Pa-3", "share_of_atoms": 0.052, "formation_energy_eV_per_atom": -1.384, "structure_is_from": "the Materials Project"}], "energy_above_that_mixture_meV_per_atom": 135}, "measured": ["The calculation began from the structure of COD 2201238 (Acta Crystallographica E, 2002, doi:10.1107/S1600536802019414)."], "notes_on_the_results": {"notes": ["DFT reaches this structure both by itself and after a learned potential has taken the relaxation's first steps. No distortion of lower symmetry was looked for, except any that an order of spins or orbitals brings, so the crystal may be unstable against one.", "Its volume ends 6% smaller than in the measured structure from which it began. The calculation leaves out thermal and zero-point expansion.", "The strongest bonds, judged by their lengths, form chains and separate C₃H₈O₂N groups, and the shortest contact between those is H–O at 1.59 Å. Between atoms other than H it is O–O at 2.60 Å.", "No moments survive from a start with parallel spins.", "The band gap is indirect, from the zone-boundary point k = (0, 0, 0.5) to the zone-boundary point k = (0.5, 0, 0). The least direct gap lies at a point near k = (0.24, 0, −0.02). Here k is in the reciprocal axes of the conventional cell."]}, "run_times": {"relaxation_and_ground_state": ["The learned potential PET-MAD, first guess at the structure, which DFT may not use (58 atoms): 31 s on 4 vCPUs (Intel Xeon).", "r²SCAN+rVV10 single point, 2 runs (58 atoms, 24 k-points, spin-polarised): 19 to 22 s each on 16 vCPUs (Intel Xeon).", "r²SCAN+rVV10 relaxation, 4 runs (58 atoms): from 18 s (12 k-points, 12 steps) to 34 s (24 k-points, 13 steps) on 16 vCPUs (Intel Xeon), summing to 1.7 min.", "r²SCAN+rVV10 single point with band energies, 2 runs (58 atoms, 24 k-points): 29 s (bands at 60 k-points) and 35 s (bands at 30 k-points) on 16 vCPUs (Intel Xeon).", "Together these used 57 vCPU-minutes."]}}